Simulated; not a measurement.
{"formula": "Hf7ZrO16", "space_group": "P-1", "property": "point defect", "of": {"defect": "Nb on Hf's site", "site": ["Hf", "2i", 0.3331, 0.091, 0.9659]}, "method": {"name": "HSE06 supercell at one k-point, with the atoms held where r²SCAN left them after a search in PBEsol, and corrected for its size", "program": "VASP 6.6.1, with our DFT code for the band gap and the permittivities, and pydefect 0.10.1 for the correction", "known_error": "Twenty donors' levels were 0.13 eV from measured ones on average, but the eight deeper than 0.1 eV were 0.3 off and the worst 1.2."}, "notes": ["Where Nb has a partly filled d or f shell, its levels are less sure, since its structures and spins come from semilocal functionals, and a hybrid too can misplace such a shell.", "Each charge's spin was chosen at a k-point that splits degenerate levels, and in PBEsol unless another came close there, so a higher one may be the true one. Only the nearest neighbours are listed, so longer bonds may be left out.", "The remaining notes are on the crystal's structure and ground state.", "The gap in r²SCAN is typically 20 to 30% too narrow, by our tests."], "caution": "Some of these results are doubtful; see the notes after them.", "values": {"host_band_gap_eV": 5.58, "stable_charges": [1, 0, -1], "transition_levels": [{"charges": "+1/0", "above_valence_band_eV": 3.52, "below_conduction_band_eV": 2.07}, {"charges": "0/-1", "above_valence_band_eV": 4.26, "below_conduction_band_eV": 1.32}]}, "structure": {"cell": {"a": 8.501, "b": 8.502, "c": 9.49, "alpha": 110.88, "beta": 108.04, "gamma": 104.81}, "sites": [["Hf", "2i", 0.1248, 0.1172, 0.284], ["Hf", "2i", 0.1249, 0.6171, 0.784], ["Hf", "2i", 0.1667, 0.4087, 0.0337], ["Hf", "2i", 0.166, 0.9085, 0.5341], ["Hf", "2i", 0.3331, 0.091, 0.9659], ["Hf", "2i", 0.3327, 0.59, 0.4655], ["Hf", "2i", 0.375, 0.3833, 0.7161], ["Zr", "2i", 0.3758, 0.8832, 0.2169], ["O", "2i", 0.0886, 0.1317, 0.887], ["O", "2i", 0.0887, 0.6315, 0.387], ["O", "2i", 0.1094, 0.6458, 0.0139], ["O", "2i", 0.1103, 0.1475, 0.5154], ["O", "2i", 0.1317, 0.345, 0.2349], ["O", "2i", 0.1318, 0.8452, 0.7348], ["O", "2i", 0.2442, 0.9525, 0.3635], ["O", "2i", 0.2447, 0.4518, 0.8629], ["O", "2i", 0.2551, 0.0494, 0.1371], ["O", "2i", 0.2552, 0.5479, 0.637], ["O", "2i", 0.3667, 0.1546, 0.7648], ["O", "2i", 0.3678, 0.6529, 0.2649], ["O", "2i", 0.3896, 0.3528, 0.4847], ["O", "2i", 0.3895, 0.8528, 0.9837], ["O", "2i", 0.4098, 0.8668, 0.612], ["O", "2i", 0.4113, 0.368, 0.1122]], "relaxed_in": "r²SCAN", "starting_structure": "an ordered model of a disordered alloy, made by putting other elements into a structure from the Materials Project or the Crystallography Open Database and relaxing it with the learned potential PET-OMat"}, "ground_state": {"method": "r²SCAN", "program": "our DFT code", "energy_above_hull_meV_per_atom": 0, "magnetic_order": "none"}, "notes_on_the_results": {"notes": ["Charges from +1 to −1 were calculated, in a supercell of 96 atoms whose images lie 10.2 Å apart. There, at one mean-value k-point, away from Γ, VASP relaxed 13 defect structures with PBEsol, and then, with r²SCAN, the best at each charge that the defect held. A relaxation stops, often at its first step in the second functional, once it is predicted to gain under 4 meV more in the first or 8 meV in the second, and that gain is counted. One that runs out of steps may have up to 50 meV left. The size correction (after Kumagai and Oba) uses a static permittivity of 15 to 20 by axis. Of three sites it is on the one that is lowest at a charge of +1, by 0.01 and 0.01 eV in PBEsol. Its other charges were started only there, and on another site its levels may differ. Of the seven sites that Hf has, only three were calculated.", "VASP then ran HSE06 on three of the defect's structures and on the perfect cell, with the atoms held. Those are the states that were stable in r²SCAN or might become so, with any other spin that lay lowest in PBEsol but that neither of the two could hold, and the hybrid hasn't tested any other charge. The valence-band top is the perfect cell's highest level, moved by r²SCAN's step from its k-point to the true top, and the gap of 5.6 eV is HSE06's by our DFT code. These values leave out spin–orbit coupling, which hardly changes the ground state's gap.", "As the Fermi level rises through the gap, the defect's charge goes from +1 to 0, then −1. (+1/0) lies 3.52 eV above the valence-band top and 2.07 eV below the conduction-band bottom. (0/−1) lies 4.26 eV above the valence-band top and 1.32 eV below the conduction-band bottom.", "Counting from the valence-band top, the study from r²SCAN's energies, in the same gap, has (+1/0) at 3.65 eV; (0/−1) at 4.23 eV.", "At a charge of +1, it has 7 O at 1.95 to 2.25 Å, where Hf had 7 O at 2.04 to 2.25 Å. At a charge of 0, with one unpaired electron and 93% of the atoms' spin on one Nb, it has 7 O at 2.02 to 2.27 Å, where Hf had 7 O at 2.04 to 2.25 Å. At a charge of −1, with two unpaired electrons and 91% of the atoms' spin on one Nb, it has 7 O at 2.12 to 2.29 Å, where Hf had 7 O at 2.04 to 2.25 Å.", "HSE06 often makes so wide a gap too narrow, by a few tenths of an eV or, in the widest, by over 2 eV, so levels may lie further from one edge or both than is given, and one just inside the true gap may be missed."]}, "run_times": {"this_property": ["Our DFT code, r²SCAN single point (48 atoms, 3×3×3 k-mesh): 46 s on 4 vCPUs (Intel Xeon 6975P-C).", "Our DFT code, HSE06 single point with band energies (48 atoms, 12 k-points, bands at 3 k-points): 4.9 min on 32 vCPUs (AMD EPYC).", "Our DFT code, r²SCAN single point with band energies (48 atoms, 36 k-points, bands at 4 k-points): 65 s on 4 vCPUs (Intel Xeon 6975P-C).", "Our DFT code, r²SCAN DFPT Γ-point phonons, permittivity and Born charges with their ground state (48 atoms, 3×3×3 k-mesh, further k-points of its own for the field's response): 13 s on one H100 GPU.", "pydefect, finite-size charge corrections, 15 runs: 2 to 3 s each on 4 vCPUs (AMD EPYC), summing to 42 s.", "Its runs, timed or not, include those on the perfect crystal, and the semilocal search for the defect's structures."]}}